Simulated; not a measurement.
{"formula": "InAs", "space_group": "F-43m", "property": "point defect", "of": {"defect": "Re on In's site"}, "method": {"name": "r²SCAN+rVV10 supercell at one k-point, searched from several starting structures in PBEsol, corrected for its size, and set against HSE06's band edges, with the energies of the states that are stable or nearly so from a larger supercell of 128 atoms", "program": "VASP 6.6.1, with our DFT code for the band edges and the permittivity, and pydefect 0.10.1 for the correction", "known_error": "Twenty-nine levels of Ti to Cu, nearly all in tetrahedral semiconductors, were 0.2 eV from measured ones on average, but both in gaps of over 3.5 eV were 0.8 too high; formation energies were 0.5 eV off for Schottky and Frenkel pairs, nearly all in halides, and a like calculation of neutral oxygen vacancies was 0.8 eV off; those tests had no larger supercell and no 4d or 5d guest. This method failed a later check on impurities in Ge, which was that check's only host with a gap under 1 eV. It missed 7 of 21 measured levels, and we allowed at most a fifth. With each missed one put at a band edge, it was off by 24% of the gap on average, and a guess of mid-gap by 23%. That leaves out 9 more, which it hadn't settled or hadn't been run for."}, "notes": ["Charges from +4 to −4 were calculated, in a supercell of 54 atoms whose images lie 12.9 Å apart. There, at one mean-value k-point, away from Γ, VASP relaxed 31 defect structures with PBEsol, and then, with r²SCAN+rVV10, the best at each charge that the defect held. A relaxation stops, often at its first step in the second functional, once it is predicted to gain under 4 meV more in the first or 8 meV in the second, and that gain is counted. One that runs out of steps may have up to 50 meV left. The size correction (after Kumagai and Oba) uses a static permittivity of 14.9, from our DFT code's perturbation theory with r²SCAN. That functional gives this crystal a direct gap of only 0.15 eV, so the permittivity is a rough one, from a coarse k-mesh that avoids the points of high symmetry.", "Spin–orbit coupling is left out, though it is strong in the 5d shell of Re, so any level or spin that involves that shell is less sure."], "caution": "Some of these results are doubtful; see the notes after them.", "values": {"host_band_gap_eV": 0.43, "stable_charges": [2, 1, 0], "transition_levels": [{"charges": "+2/+1", "above_valence_band_eV": 0.12, "below_conduction_band_eV": 0.3}, {"charges": "+1/0", "above_valence_band_eV": 0.38, "below_conduction_band_eV": 0.04}], "formation_energy_with_fermi_level_at_valence_band_top_eV": {"+3": 2.73, "+2": 2.06, "+1": 2.19, "0": 2.57, "-1": 3.63}, "formation_energy_with_fermi_level_in_mid_gap_eV": 2.4, "growth_for_these_energies": {"favours_the_defect": "most", "chemical_potentials_from_elements_at_0_K_eV": {"Re": 0.0, "In": -0.55}, "in_equilibrium_with": ["elemental Re", "solid Re₆As₁₃ (structure by analogy)"]}, "unpaired_electrons": {"+2": 2, "+1": 1, "0": 0}}, "structure": {"cell": {"a": 6.082}, "sites": [["In", "4a", 0, 0, 0], ["As", "4c", 0.25, 0.25, 0.25]], "relaxed_in": "r²SCAN+rVV10", "starting_structure": "a measured one from the Crystallography Open Database"}, "ground_state": {"method": "r²SCAN+rVV10", "program": "our DFT code", "energy_above_hull_meV_per_atom": 0, "magnetic_order": "none"}, "notes_on_the_results": {"notes": ["Aligned by the mean electrostatic potential, HSE06's valence-band top lies 0.14 eV below r²SCAN+rVV10's, and its conduction-band bottom 0.16 eV above r²SCAN+rVV10's, whose gap is 0.13 eV with the supercell's settings. Unless it is said below, a deep level stays put while those edges move, so its depth changes by that edge's shift.", "With r²SCAN+rVV10, VASP also relaxed the states that are stable or nearly so in a larger supercell, of 128 atoms whose images lie 17.2 Å apart, and corrected them likewise. That changed their energies by −0.09 eV at +2, −0.04 eV at +1 and −0.03 eV at 0. The results include those changes, while the structures and any other state's energy are the first cell's. Counting from the valence-band top, the first cell alone gave (+2/+1) at 0.08 eV; (+1/0) at 0.36 eV.", "At a charge of +2, with two unpaired electrons and 76% of the atoms' spin on one Re, it has 4 As at 2.42 Å, where In had 4 As at 2.63 Å. At a charge of +1, with one unpaired electron and 76% of the atoms' spin on one Re, it has 4 As at 2.42 Å, where In had 4 As at 2.63 Å. At a charge of 0, it has 4 As at 2.41 Å, where In had 4 As at 2.63 Å.", "Where Re has a partly filled d or f shell, its levels are less sure, since r²SCAN misplaces such a shell. That near the valence-band top, and at so high a charge, (+2/+1) may not lie in the gap at all, given the error of the correction for the cell's size.", "These numbers aren't settled, and are only for information. With the Fermi level at the valence-band top, the formation energy came out at 5.01 eV at a charge of −2, 7.23 eV at −3 and 9.39 eV at −4.", "With the Fermi level at the valence-band top, the formation energy is 3.48 eV at a charge of +4. By these runs that charge is never stable, and in a larger cell the defect may not keep it.", "At a charge of +3, where it isn't stable, the last carriers may be the band's own, which only so small a cell holds near the defect. The level (+2/+1) lies inside r²SCAN's own valence band, and would leave the gap if it moved with that edge to HSE06's. Each charge's spin was chosen at a k-point that splits degenerate levels, and in PBEsol unless another came close there, so a higher one may be the true one. Only the nearest neighbours are listed, so longer bonds may be left out.", "This defect has settled charges or levels only in r²SCAN+rVV10, so no other functional confirms them.", "Across a series of dopants on In's site in this crystal, r²SCAN+rVV10 and HSE06 only partly agree on the trend of the levels that both give as values. Among 14 dopants, 27 pairs of those levels have the same charges and lie at least 5% of the gap apart in some functional, and both put 20 of these pairs in the same order. That leaves out any level that one of them doesn't settle, on which they may agree less. On whether a dopant can turn positive, negative, both or neither anywhere in the gap, they agree for 20 of the 21 whose stable charges both give. DD-RSH-CAM has too few of those levels to be compared.", "The remaining notes are on the crystal's structure and ground state.", "In r²SCAN+rVV10, a gap as narrow as this crystal's is often half the real one, or less."]}, "run_times": {"this_property": ["Our DFT code, r²SCAN single point, 2 runs (2 atoms): 2 s (6×6×6 k-mesh) and 6 s (9×9×9 k-mesh) on 4 vCPUs (AMD EPYC 9R45).", "Our DFT code, r²SCAN single point with band energies, 4 runs (2 atoms, 7×7×7 k-mesh): from 3 s (bands at 2 k-points) to 5 s (bands at 4 k-points) on 4 vCPUs, summing to 16 s.", "Our DFT code, HSE06 single point with band energies, 2 runs (2 atoms, 7×7×7 k-mesh): 5 s (bands at 1 k-point) and 17 s (bands at 2 k-points) on 16 vCPUs (AMD EPYC).", "Our DFT code, r²SCAN DFPT permittivity and Born charges with their ground state (2 atoms, 5×5×5 k-mesh): 16 s on 4 vCPUs (Intel Xeon Platinum 8488C).", "Our DFT code, r²SCAN DFPT Γ-point phonons with their ground state (2 atoms, 5×5×5 k-mesh): 31 s on 4 vCPUs (Intel Xeon Platinum 8259CL).", "pydefect, finite-size charge corrections, 38 runs: 2 to 4 s each on 4 vCPUs, summing to 2.1 min.", "Its runs, timed or not, include those on the perfect crystal, and any on an element, but not those behind its hull of competing phases."]}}